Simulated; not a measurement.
{"what": "the Ti 2p and N 1s XPS lines at a defect", "defect": "interstitial H", "place": "2.6 Å inside the electrode from interface 1", "stack": "orthorhombic Hf₀.₅Zr₀.₅O₂ between TiN(111) electrodes with 5.6 more O per nm²", "series": ["XPS lines: Interstitial H, in a stack of orthorhombic Hf₀.₅Zr₀.₅O₂ between TiN(111) electrodes with 5.6 more O per nm², by its depth"], "model": "The clean cell has 374 atoms and an area of 160 Å², with sides of 15.2 and 10.5 Å. It repeats the electrode and the oxide with no vacuum, so it's a shorted capacitor with two interfaces, whose outer planes of metal are 18.1 Å apart. The electrode is 7 atomic planes of rock-salt TiN(111), ending in Ti. It's strained by +1.6% and +1.3% in the plane, to fit the oxide, which has r²SCAN's lattice. The oxide has 9 O atoms beyond its formula for each interface. Its interior is polarised across the layers, from interface 2 towards interface 1, and its planes of Hf and Zr alternate. From interface 1 to 2, its planes of 12 cations have 20, 24, 25, 24, 24, 24 and 21 O atoms before, between and after them. The oxide's first layer at interface 1 is polarised the other way, which makes a head-to-head wall about 5 Å in, with an extra O atom. The learned potential PET-MAD annealed its faces from 2200 K, with springs that kept the electrode whole and the layers from mixing. r²SCAN took the lowest of 3 such stacks, tried 14 local disturbances on it (none of the last round lowered it by over 0.06 eV), and relaxed its atoms and period. It is one model, and a real interface has many structures. The Zr atoms at the head-to-head wall can trap electrons, which then count in the charge state of a defect beside them.", "method": "XPS binding energies by ΔSCF in VASP 6.6.1, with plane waves to 420 eV and PAW potentials, in the meta-GGA r²SCAN, the meta-GGA LAK and the GGA PBEsol, each self-consistent. A binding energy is the total energy with one core electron taken from one atom, less the ground state's, with the atoms held. The valence electrons relax about the hole. The hole is spherical and has no spin, and the other core electrons are frozen, so there are no multiplets, spin–orbit splittings, satellites or widths. The structures were relaxed beforehand in our DFT code's r²SCAN. The runs have the one k-point (¼, ¼, 0), 0.2 eV of Gaussian smearing and no spin. The electron goes to the Fermi level, so the cell stays neutral. The hole's periodic images are removed by this study's own model of a Gaussian charge between grounded plates, with the oxide's calculated optical permittivity. The metal's electrons screen the hole, partly on its own atom, whose gain is counted in the bands within about 1 eV of the Fermi level. Holes are made only in the metal and within about 5.5 Å of it, since in so small a cell a further one and its images can pull the oxide's conduction band down to the Fermi level. The defect has the lowest form that a search found near its site, from starts that were built by rule or proposed by learned potentials. It's named as it was built, and its bonds show what it became. Only a few of the added and near atoms have a hole. Most near ones were picked for a bond to an added atom or for the largest change of their potential in our DFT code, so they aren't typical. The Fermi level sets its charge. Its own images are removed by that model too, with the static permittivity and a charge that is fitted to the far atoms' levels. The PAW files are H, Hf_sv_GW, N, O, Ti_sv and Zr_sv. Where mixing didn't settle, a run went on by direct minimisation, and any error from FEXCP is that first try's.", "known_errors": "Against measurements, this study's HSE06 values (r²SCAN's at metals) were off on average by 0.32 eV (28.4%) in 55 shifts of atoms at interfaces or defects (with the right sign in 50 of the 51 of 0.3 eV or more), 0.33 eV (12.1%) in 16 shifts between layers (with the right sign in 16 of the 16 of 0.3 eV or more) and 0.42 eV (42% of a typical shift of 1 eV) in 38 lines counted from another element's or from a metal's Fermi level. Our marks are 25% with nine right signs in ten for each of the first two groups, and 0.5 eV for the third. By those, the first misses. Without GeO₂'s values, whose miss led us to change Ge's PAW file, the first group was 0.29 eV (26.6%) off, and the first misses. 49 more measured values have no calculated one. A measured peak's assignment to a bonding is itself often inferred, and some were measured on another shell, as Ga's and Ge's 3d. As a test of the frozen core, HSE06's shifts between gas molecules were set against all-electron ΔSCF in PySCF: Ti 2p was, in one shift, 0.29 eV (7%) too large; N 1s was, on average over 5 shifts, 0.07 eV (2%) off. The oxide's binding energies include this model's interface dipole, and are probably too high: against 18 measurements, such stacks' barriers for electrons in our DFT code's HSE06 were 0.8 eV off on average (25%) with oxidised interfaces and 1.3 eV (42%) with stoichiometric ones, mostly too low. In r²SCAN, in two stacks on Ru, a 4 × 4 mesh of k-points lowered the metal's line by 0.12 to 0.13 eV, which can be most of a metal atom's shift, and six of the oxide's by up to 0.06 eV (6% of a shift of 1 eV). In four stacks, twice the area moved eight of the oxide's lines by −0.07 to +0.12 eV. It raised most those whose hole draws part of an electron into the oxide, as happens where the barrier is low. ", "notes": ["The oxide's first layer at interface 1 is polarised the other way, which makes a head-to-head wall about 5 Å in, with an extra O atom. The Zr atoms at the head-to-head wall can trap electrons, which then count in the charge state of a defect beside them."], "conventions": "A shift is positive where the binding energy is higher, and counts from a layer's mean line in the clean stack: Ti 2p and N 1s from that of the electrode. A mean line is that of the layer's regular inner atoms, with their mean initial state and the mean screening of up to three of them. In the oxide they are those 3 to 5.5 Å from the metal, which screens them more than it would a thick film, and so unevenly that this zero is uncertain by a few tenths of an eV. A shift's initial-state part is that of the core's Kohn–Sham level in the ground state, and its final-state part is the rest, which comes from how the hole is screened. Each binding energy is calculated as a difference from the same line in a gas, and put on an absolute scale by the measured Ti 2p₃/₂ at 465.4 eV in TiCl₄ (as given in Kahk, Faraday Discuss., 236, 364, 2022) and N 1s at 405.56 eV in NH₃ (as given in Huang, J. Chem. Theory Comput., 20, 7990, 2024). A shift uses no measured value. Bader charges are our DFT code's, in r²SCAN, without the hole. Atoms keep their numbers in the clean stack. A depth counts from the plane that divides two layers, which an interface's own atoms can lie on either side of. Added atoms follow the last. A change is an atom's binding energy with the defect, less its own in the clean stack. Places in Å count from the defect's centre, with z across the layers.", "mean_lines_of_the_clean_stack": [{"line": "Ti 2p", "layer": "electrode", "inner_atoms": 40, "of_which_a_hole_counts_in_the_mean": 1, "shift_eV": "the zero", "Ti 2p₃/₂ binding energy from the Fermi level, eV": {"r²SCAN": 455.15, "LAK": 455.02, "PBEsol": 455.59}, "standard_deviation_of_their_initial_state_shifts_in_PBEsol_eV": 0.03}, {"line": "N 1s", "layer": "electrode", "inner_atoms": 20, "of_which_a_hole_counts_in_the_mean": 1, "shift_eV": "the zero", "N 1s binding energy from the Fermi level, eV": {"r²SCAN": 396.98, "LAK": 396.9, "PBEsol": 397.24}, "standard_deviation_of_their_initial_state_shifts_in_PBEsol_eV": 0.02}], "the_same_atoms_in_the_clean_stack": [{"atom": "Ti91", "place": "2.2 Å into the electrode from the electrode's outer plane at interface 1", "bonds_angstrom": {"N109": 2.114, "N113": 2.129, "N69": 2.134, "N112": 2.16, "N70": 2.161, "N73": 2.164}, "bader_charge": 1.79, "Ti 2p shift, eV": {"r²SCAN": -0.07, "LAK": -0.06, "PBEsol": -0.06}, "parts_of_PBEsol's_shift_eV": {"initial_state": -0.02, "final_state": -0.04}, "Ti 2p₃/₂ binding energy from the Fermi level, eV": {"r²SCAN": 455.08, "LAK": 454.96, "PBEsol": 455.54}}, {"atom": "N112", "place": "1.0 Å into the electrode from the electrode's outer plane at interface 1", "bonds_angstrom": {"Ti129": 2.059, "Ti133": 2.077, "Ti132": 2.094, "Ti90": 2.114, "Ti94": 2.125, "Ti91": 2.16}, "bader_charge": -1.89, "N 1s shift, eV": {"r²SCAN": 0.67, "LAK": 0.67, "PBEsol": 0.62}, "parts_of_PBEsol's_shift_eV": {"initial_state": 0.49, "final_state": 0.13}, "N 1s binding energy from the Fermi level, eV": {"r²SCAN": 397.64, "LAK": 397.57, "PBEsol": 397.86}}], "with_the_defect": [{"place": "2.6 Å into the electrode from the electrode's outer plane at interface 1", "new_bonds_angstrom": {"Ti52–H375": 2.17, "Ti90–H375": 1.75, "Ti91–H375": 1.74, "Ti94–H375": 1.75}, "atoms_with_a_hole": [{"atom": "Ti91", "which": "bonded to the added H", "place": "2.3 Å into the electrode from the electrode's outer plane at interface 1", "bonds_angstrom": {"H375": 1.739, "N109": 2.136, "N113": 2.144, "N70": 2.158, "N69": 2.172, "N73": 2.199}, "bader_charge": 1.74, "Ti 2p shift, eV": {"r²SCAN": -0.12, "LAK": -0.11, "PBEsol": -0.11}, "parts_of_PBEsol's_shift_eV": {"initial_state": -0.1, "final_state": -0.01}, "Ti 2p₃/₂ binding energy from the Fermi level, eV": {"r²SCAN": 455.04, "LAK": 454.91, "PBEsol": 455.48}, "change_eV": {"r²SCAN": -0.05, "LAK": -0.05, "PBEsol": -0.05}, "parts_of_PBEsol's_change_eV": {"initial_state": -0.08, "final_state": 0.03}}, {"atom": "N112", "which": "1.9 Å from the defect's centre", "place": "0.7 Å into the electrode from the electrode's outer plane at interface 1", "bonds_angstrom": {"Ti129": 1.98, "Ti133": 1.994, "Ti132": 1.997, "Ti94": 2.288, "Ti90": 2.294}, "bader_charge": -1.74, "N 1s shift, eV": {"r²SCAN": 0.2, "LAK": 0.18, "PBEsol": 0.2}, "parts_of_PBEsol's_shift_eV": {"initial_state": 0.27, "final_state": -0.07}, "N 1s binding energy from the Fermi level, eV": {"r²SCAN": 397.18, "LAK": 397.08, "PBEsol": 397.44}, "change_eV": {"r²SCAN": -0.46, "LAK": -0.5, "PBEsol": -0.42}, "parts_of_PBEsol's_change_eV": {"initial_state": -0.22, "final_state": -0.2}}], "near_atoms_angstrom": {"H375": [0.0, 0.0, 0.0], "Ti91": [0.0, 1.71, 0.33], "Ti90": [-1.46, -0.89, 0.37], "Ti94": [1.49, -0.86, 0.33], "N112": [0.03, -0.1, 1.93], "N69": [-1.57, 0.91, -0.94], "N73": [1.59, 0.9, -0.96], "N72": [0.01, -1.84, -0.93], "Ti52": [-0.01, -0.01, -2.17], "Ti129": [-1.54, 0.86, 2.66], "Ti133": [1.59, 0.93, 2.63], "Ti132": [0.02, -1.94, 2.69], "N116": [3.03, 0.03, 1.48], "N109": [-1.51, 2.59, 1.56], "N108": [-3.02, -0.02, 1.54], "N113": [1.54, 2.62, 1.51], "N115": [1.54, -2.64, 1.52]}, "PBEsol's initial-state changes of the near atoms' lines, with no hole, eV": {"Ti91 2p": -0.08, "Ti90 2p": 0.0, "Ti94 2p": -0.03, "N112 1s": -0.22, "N69 1s": -0.01, "N73 1s": -0.02, "N72 1s": -0.02, "Ti52 2p": -0.02, "Ti129 2p": -0.05, "Ti133 2p": -0.05, "Ti132 2p": 0.0, "N116 1s": -0.02, "N109 1s": 0.0, "N108 1s": -0.01, "N113 1s": 0.02, "N115 1s": -0.01}}], "agreement_of_the_functionals_on_the_changes": {"margin": 0.1, "all methods": {"on_each_atom's_sign": {"agree": 1, "disagree": 0, "too_close_to_tell": 1}, "on_each_pair's_order": {"agree": 1, "disagree": 0}}, "LAK against r²SCAN": {"on_each_atom's_sign": {"agree": 1, "disagree": 0, "too_close_to_tell": 1}, "on_each_pair's_order": {"agree": 1, "disagree": 0}, "mean_difference": -0.02, "mean_absolute_difference_as_percent_of_the_mean_size": 7.8, "mean_absolute_difference_in_changes_between_atoms_as_percent_of_their_mean_size": 9.8}, "PBEsol against r²SCAN": {"on_each_atom's_sign": {"agree": 1, "disagree": 0, "too_close_to_tell": 1}, "on_each_pair's_order": {"agree": 1, "disagree": 0}, "mean_difference": 0.02, "mean_absolute_difference_as_percent_of_the_mean_size": 7.8, "mean_absolute_difference_in_changes_between_atoms_as_percent_of_their_mean_size": 9.8}}, "median minutes for one hole on 32 CPUs, with each functional starting from the last one's orbitals": {"PBEsol": 23.5, "r²SCAN": 20.5, "LAK": 17.8}, "run_times": ["single points of the ground state in VASP, in PBEsol, then r²SCAN, then LAK, 2 runs (374 to 375 atoms): 4,543 to 5,191 s each on 32 vCPUs (AMD EPYC).", "single points with a core hole in VASP, in PBEsol, then r²SCAN, then LAK, 6 runs (374 to 375 atoms): 2,718 to 5,449 s each on 32 vCPUs (AMD EPYC, Intel Xeon)."]}